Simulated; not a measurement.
{"material": "amorphous Al₇₆Si₂₄ oxide", "family": "silicate glasses and oxynitrides", "design": {"base": "Al", "second": "Si", "second_percent": 24, "third": null, "third_percent": 0, "fourth": null, "fourth_percent": 0, "nitrogen": 0}, "nominal_atomic_percent": {"Al": 29.01, "O": 61.83, "Si": 9.16}, "method": "One cell of this glass, which learned potentials quenched from the melt and DFT then relaxed. One cell's values scatter about the glass's. Springs kept the hot anions from pairing. So fast a quench leaves more disorder than a real glass has, and the composition may really crystallise or unmix. VASP then calculated the cells in r²SCAN+rVV10 at one k-point, without spin. A cell counts as relaxed if no force is over 0.15 eV/Å. A learned potential proposes how the ions follow a strain or a field, and directions in which it slides are pinned. That can leave one cell's modulus a fifth too high. The moduli are Voigt's averages, an upper bound. Neighbours are counted within 1.32 times the cation's usual distance to its three nearest anions, and their means are over the cations. The mean bond length averages each kind of bond's median. The formation energy is from the elements' crystals and molecules, whose runs had their own cutoff and k-meshes, with no correction. The electrons' responses are plain r²SCAN's. The spectrum is of independent electrons on a finer mesh, with the empty bands raised by HSE06's shift. Tauc's line is fitted where α is 30,000 to 200,000 per cm, and no gap is given where it ends well below the cells' lowest transitions. The index is at 633 nm, from ε∞ in a finite field, with that spectrum's dispersion.", "check_against_measurements": {"summary": "Against measurements on dense films and bulk glasses of oxides and oxynitrides, this method's mean error, and its root-mean-square error in a change, were: density 1% low and 5% (45 cases); Young's modulus 18% low and 21% (29 cases); index 1% high and 3% (34 cases); dielectric constant κ 3% low and 37% (76 cases); Tauc gap 13% low and 23% (31 cases, and 1 with no value). Over amorphous materials of all sorts, they were 1% high and 2% for 50 bond lengths, and 1% high and 13% for 53 coordination numbers. No formation energy or thermal conductivity was compared.", "properties": {"density": {"bar": "met", "least_change_taken_as_resolved": "12%"}, "Young's modulus": {"bar": "missed, with an error in a change of 21% (23% among films), against a bar of 11% and 64% for predicting no change", "least_change_taken_as_resolved": "26%"}, "refractive index": {"bar": "missed, with an error in a change of 4.1% among films, against a bar of 3.5% and 19% for predicting no change", "least_change_taken_as_resolved": "7%"}, "dielectric constant κ": {"bar": "missed, with an error in a change of 37% (45% among films), against a bar of 15% and 90% for predicting no change", "least_change_taken_as_resolved": "57%"}, "Tauc gap": {"bar": "missed, with an error in a change of 23%, against a bar of 9% and 39% for predicting no change", "least_change_taken_as_resolved": "26%"}, "mean bond length": {"bar": "missed, with an error in a change of 2.7% among films, against a bar of 2% and 22% for predicting no change", "least_change_taken_as_resolved": "4%"}, "mean coordination number": {"bar": "missed, with an error in a change of 13% (15% among films), against a bar of 10% and 69% for predicting no change", "least_change_taken_as_resolved": "17%"}}}, "atoms_in_the_cell": {"Al": 30, "O": 63, "Si": 9}, "density_g_per_cm3": 3.003, "youngs_modulus_gpa": 136.655, "mean_coordination": 4.538, "mean_bond_length_angstrom": 1.784, "formation_energy_ev_per_atom": -3.147, "bulk_modulus_gpa": 105.902, "shear_modulus_gpa": 53.176, "failures": [], "structure_from_the_learned_potential": {"cubic_cell_side_angstrom": 10.475, "positions_angstrom": {"Al": [[1.744, 2.615, 4.186], [3.639, 4.209, 2.526], [3.674, 3.09, 0.131], [6.455, 0.139, 4.549], [2.516, 5.16, 6.148], [5.069, 2.157, 7.905], [8.308, 3.033, 0.589], [9.196, 9.277, 3.979], [4.969, 6.522, 0.929], [5.721, 1.634, 1.754], [8.967, 1.874, 3.086], [0.778, 0.267, 4.979], [7.155, 7.587, 3.208], [1.721, 0.568, 0.176], [1.755, 8.626, 2.631], [8.154, 3.106, 8.215], [5.228, 4.709, 8.494], [0.915, 3.508, 1.181], [2.017, 6.11, 0.656], [10.064, 6.982, 1.999], [6.545, 5.809, 5.489], [0.923, 5.438, 4.011], [5.074, 9.679, 6.865], [7.937, 2.974, 5.451], [8.273, 0.115, 9.597], [3.852, 10.332, 3.878], [9.385, 5.832, 6.552], [2.805, 8.657, 10.333], [9.522, 5.628, 9.852], [7.628, 7.927, 0.139]], "O": [[7.44, 5.879, 3.835], [1.763, 3.813, 2.782], [3.873, 3.409, 4.116], [4.928, 1.046, 0.241], [8.698, 9.346, 0.377], [4.822, 2.003, 6.184], [9.051, 6.805, 0.571], [8.113, 1.846, 9.618], [6.297, 3.987, 5.249], [0.556, 5.048, 0.277], [0.142, 1.774, 4.172], [6.449, 7.475, 1.496], [8.713, 4.137, 9.57], [0.32, 8.609, 1.501], [10.13, 6.215, 8.223], [3.386, 9.211, 7.114], [8.69, 3.563, 3.952], [8.499, 1.9, 6.853], [6.747, 9.711, 9.891], [2.081, 2.269, 0.391], [2.432, 9.808, 1.283], [8.558, 4.27, 6.698], [3.365, 7.27, 0.856], [7.304, 9.174, 3.962], [8.913, 10.086, 8.092], [8.946, 7.794, 3.054], [1.396, 6.709, 2.431], [9.305, 0.077, 2.655], [0.009, 0.53, 0.307], [4.387, 5.887, 2.659], [5.949, 8.391, 7.554], [4.068, 4.435, 6.53], [0.091, 6.181, 5.374], [1.341, 0.407, 6.647], [4.678, 3.08, 1.615], [4.414, 8.94, 9.865], [2.979, 4.628, 0.804], [9.918, 5.385, 2.85], [1.57, 7.322, 9.765], [2.077, 10.071, 9.209], [4.901, 9.918, 5.157], [4.073, 3.241, 8.922], [0.715, 9.245, 3.973], [7.892, 6.87, 6.366], [5.257, 5.56, 10.004], [5.971, 5.831, 7.296], [9.447, 10.171, 5.503], [2.469, 0.912, 4.162], [6.378, 3.314, 8.133], [5.085, 0.463, 8.259], [5.42, 7.025, 4.678], [5.264, 0.586, 3.07], [9.841, 2.762, 1.57], [7.448, 1.888, 1.723], [1.49, 4.033, 5.254], [7.745, 4.488, 1.569], [7.621, 1.5, 4.382], [7.631, 7.056, 9.084], [2.187, 5.967, 7.619], [2.768, 6.188, 4.678], [0.948, 8.416, 7.493], [6.91, 10.432, 6.333], [3.419, 8.473, 3.45]], "Si": [[8.387, 4.811, 2.98], [1.133, 7.0, 8.201], [5.256, 10.253, 9.75], [4.758, 3.417, 5.457], [6.872, 7.161, 7.69], [9.874, 9.913, 1.285], [8.453, 0.235, 6.702], [3.989, 6.956, 3.914], [1.957, 9.719, 7.549]]}}, "structure_relaxed_by_dft": {"cubic_cell_side_angstrom": 10.461, "positions_angstrom": {"Al": [[1.734, 2.614, 4.187], [3.645, 4.208, 2.528], [3.639, 3.14, 0.122], [6.437, 0.142, 4.536], [2.514, 5.16, 6.148], [5.058, 2.139, 7.912], [8.297, 3.015, 0.584], [9.18, 9.261, 3.974], [4.943, 6.538, 0.91], [5.712, 1.628, 1.742], [8.95, 1.869, 3.081], [0.773, 0.27, 4.976], [7.133, 7.582, 3.205], [1.727, 0.591, 0.174], [1.757, 8.608, 2.635], [8.133, 3.102, 8.205], [5.187, 4.712, 8.442], [0.897, 3.517, 1.188], [1.997, 6.119, 0.669], [10.044, 6.967, 1.999], [6.554, 5.802, 5.465], [0.925, 5.422, 3.999], [5.085, 9.666, 6.846], [7.926, 2.97, 5.446], [8.268, 0.1, 9.591], [3.841, 10.325, 3.864], [9.386, 5.822, 6.546], [2.795, 8.657, 10.333], [9.488, 5.629, 9.834], [7.611, 7.922, 0.125]], "O": [[7.432, 5.867, 3.817], [1.758, 3.816, 2.787], [3.881, 3.413, 4.111], [4.96, 0.987, 0.251], [8.678, 9.338, 0.403], [4.817, 1.995, 6.186], [9.03, 6.802, 0.575], [8.083, 1.829, 9.605], [6.295, 3.982, 5.24], [0.543, 5.057, 0.284], [0.132, 1.777, 4.174], [6.427, 7.475, 1.487], [8.715, 4.116, 9.558], [0.33, 8.587, 1.499], [10.123, 6.203, 8.215], [3.391, 9.205, 7.104], [8.67, 3.552, 3.941], [8.478, 1.894, 6.848], [6.756, 9.632, 9.844], [2.063, 2.297, 0.387], [2.427, 9.82, 1.293], [8.551, 4.265, 6.692], [3.336, 7.287, 0.898], [7.294, 9.175, 3.944], [8.907, 10.061, 8.083], [8.934, 7.777, 3.059], [1.384, 6.693, 2.457], [9.311, 0.078, 2.658], [0.014, 0.522, 0.29], [4.392, 5.882, 2.651], [5.935, 8.361, 7.535], [4.072, 4.432, 6.543], [0.107, 6.168, 5.368], [1.335, 0.42, 6.644], [4.658, 3.066, 1.592], [4.409, 8.885, 9.846], [2.969, 4.651, 0.82], [9.903, 5.367, 2.841], [1.572, 7.326, 9.759], [2.094, 10.076, 9.199], [4.885, 9.902, 5.142], [4.053, 3.23, 8.908], [0.721, 9.236, 3.972], [7.902, 6.866, 6.346], [5.203, 5.579, 9.954], [5.982, 5.817, 7.263], [9.435, 10.154, 5.497], [2.464, 0.924, 4.16], [6.357, 3.314, 8.124], [5.095, 0.442, 8.252], [5.442, 7.032, 4.652], [5.251, 0.602, 3.071], [9.823, 2.754, 1.574], [7.442, 1.879, 1.731], [1.5, 4.021, 5.259], [7.724, 4.471, 1.551], [7.606, 1.497, 4.385], [7.639, 7.019, 9.066], [2.197, 5.965, 7.621], [2.791, 6.176, 4.679], [0.947, 8.416, 7.49], [6.893, 10.405, 6.327], [3.419, 8.465, 3.446]], "Si": [[8.369, 4.795, 2.963], [1.133, 6.997, 8.197], [5.265, 10.194, 9.732], [4.757, 3.411, 5.458], [6.876, 7.146, 7.67], [9.874, 9.899, 1.285], [8.437, 0.228, 6.695], [4.0, 6.953, 3.906], [1.963, 9.715, 7.54]]}}, "run_times": ["melt and quench on the learned potential PET-MAD-S 1.6 (with VASP's single points, to correct its pressure), 4 runs (97 atoms): 5,185 to 6,052 s each on 4 vCPUs (AMD EPYC).", "r²SCAN+rVV10 relaxation in VASP, 6 runs (97 to 102 atoms): 172 to 378 s each on 16 vCPUs (AMD EPYC, Intel Xeon).", "r²SCAN response to a field in VASP, 4 runs (97 to 102 atoms): 363 to 684 s each on 16 vCPUs (AMD EPYC, Intel Xeon).", "r²SCAN+rVV10 force constants in VASP, 4 runs (97 to 102 atoms): 309 to 404 s each on 16 vCPUs (AMD EPYC, Intel Xeon).", "r²SCAN+rVV10 elastic constants in VASP, 6 runs (97 to 102 atoms): 539 to 933 s each on 16 vCPUs (AMD EPYC, Intel Xeon).", "HSE06 levels in VASP, 4 runs (97 to 102 atoms): 87 to 119 s each on 16 vCPUs (AMD EPYC, Intel Xeon).", "r²SCAN optical spectrum in VASP, 4 runs (97 to 102 atoms): 285 to 471 s each on 16 vCPUs (AMD EPYC, Intel Xeon).", "melt and quench on the learned potential PET-MAD-S 1.6, 2 runs (102 atoms): 2,827 to 3,025 s each on 4 vCPUs (Intel Xeon)."]}